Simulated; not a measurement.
{"formula": "Ca2NiGe3", "space_group": "Fmmm", "property": "orbital make-up of the electronic states", "method": {"name": "r²SCAN, with Löwdin's projections of the states", "program": "our DFT code", "known_error": "In our tests on 61 crystals, our DFT code and VASP agreed within 0.05 eV on a centre and 1 point on a share nine times in ten, but another choice of orbitals often changes a share by 10 to 60% of itself, and typically moves a centre by 0.1 eV, or by 0.3 for an early metal's d and 0.7 for a metal's p."}, "notes": ["Our DFT code projects the states on free atoms' orbitals, made orthogonal by Löwdin's method, and our own script averages over energy, so counts and shares are approximate.", "A shell's centre is the mean energy of the middle 80% of its filled states, over all its element's atoms, and its marks are the means around their 10% and 90% points. Its count includes its share of the bonds, so a formally empty shell has one too.", "Energies are from the Fermi level, and states are counted down to −12 eV, or −17 for Ge 4s and Ge 4p. A shell may have gaps between its marks, so its centre is a mean and needn't be a level. Weight in a distant band can pull a mark far out, and the centre too.", "Densities of states are of both spins, and are converged to about 5%, except beside narrow peaks and in dips. Those at the Fermi level are averaged over about 0.1 eV, so beside a steep edge they take in its tail.", "The rest of the states lies in shells that aren't named, such as most elements' outer s, or in no orbital, as between the atoms. Most metals' empty p shells aren't projected on, so their neighbours' counts and shares take in part of that weight.", "The empty d shell of Ca is projected on for the shares, and not for the counts.", "The d shell of Ca is wide enough to take in part of the neighbours' states, so its weight at the Fermi level can be too high."], "structure": {"cell": {"a": 8.214, "b": 8.673, "c": 14.228}, "sites": [["Ca", "8f", 0.25, 0.25, 0.25], ["Ca", "8h", 0, 0.2488, 0], ["Ni", "8i", 0, 0, 0.3328], ["Ge", "8i", 0, 0, 0.1734], ["Ge", "16n", 0.239, 0, 0.4132]], "relaxed_in": "r²SCAN", "starting_structure": "a calculated one from the Alexandria database"}, "values": {"filled_shells": {"Ni 3d": {"electrons_per_atom": 9.0, "centre_eV": -1.66, "lower_mark_eV": -2.9, "upper_mark_eV": -0.8}, "Ge 4s": {"electrons_per_atom": 1.5, "centre_eV": -8.73, "lower_mark_eV": -11.0, "upper_mark_eV": -3.9}, "Ge 4p": {"electrons_per_atom": 3.4, "centre_eV": -2.78, "lower_mark_eV": -6.7, "upper_mark_eV": -0.6}}, "states_at_the_fermi_level_per_eV_per_atom": 0.39, "mean_states_per_eV_per_atom_in_ranges_from_the_fermi_level": {"−1.5 to 0 eV": 0.82, "−0.3 to 0 eV": 0.46, "0 to 0.3 eV": 0.37, "0 to 1.5 eV": 0.29}, "shares_at_the_fermi_level_percent": {"Ge 4p": 45, "Ni 3d": 25, "Ca 3d": 23, "Ge 4s": 1, "the rest": 6}, "states_at_the_fermi_level_per_eV_per_atom_of_its_element": {"Ca 3d": 0.27, "Ni 3d": 0.58, "Ge 4s": 0.009, "Ge 4p": 0.35}}, "ground_state": {"method": "r²SCAN", "program": "our DFT code", "energy_above_hull_meV_per_atom": 15, "magnetic_order": "none"}, "notes_on_the_results": {"notes": ["Within 1.5 eV of the Fermi level the density of states, per eV and atom and averaged over about 0.1 eV, is highest (1.57) at −1.40 eV. It stays above half of that from −2.23 to −0.88 eV, which reaches beyond those 1.5 eV. Within 1.5 eV of the Fermi level it is lowest (0.16) at +0.60 eV."]}, "run_times": {"this_property": ["Our DFT code, r²SCAN single point with density of states, 2 runs (12 atoms, 7×7×7 k-mesh, 12×12×12 k-mesh for the density of states): 42 to 45 s each on 16 vCPUs (AMD EPYC).", "Of these, the runs added for the analysis of the shells (methods run: r²SCAN) used 12 vCPU-minutes.", "Of these, the runs added for the analysis of the Fermi level (methods run: r²SCAN) used 11 vCPU-minutes.", "A calculation may also rest on runs that weren't added for it."]}}